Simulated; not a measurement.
{"formula": "C3H6N6O", "space_group": "P2_1/c", "property": "electric field gradients and quadrupole couplings", "method": {"name": "r²SCAN+rVV10", "program": "dft", "known_error": "In our tests on 74 crystals, 83 quadrupole couplings of various elements lay typically 10% from the measured ones, and within 25% four times in five, though small ones can be far off."}, "notes": ["The gradients are for atoms at rest. Vzz is the tensor's principal value of largest size. A coupling is the size of eQVzz/h, for the isotope's tabulated quadrupole moment Q (Stone, IAEA, INDC(NDS)-0833, 2021). A site's number counts its element's sites in the structure's order.", "Our tests had no ²H, and no ¹⁴N in a molecule. Where water or a CH₃, NH₃ or NH₄ group turns, a measured coupling is an average, and can be far smaller.", "The remaining notes are on the crystal's structure and ground state.", "In a crystal of molecules, the gap in r²SCAN+rVV10 was typically 35 to 45% narrower than by G₀W₀ in our tests."], "values": {"sites": {"C1": {"Vzz_1e21_V_per_m2": 4.04, "asymmetry": 0.16}, "C2": {"Vzz_1e21_V_per_m2": -1.29, "asymmetry": 0.64}, "C3": {"Vzz_1e21_V_per_m2": 4.44, "asymmetry": 0.08}, "H1": {"Vzz_1e21_V_per_m2": 2.73, "asymmetry": 0.07, "isotope": "2H", "quadrupole_coupling_size_MHz": 0.189, "highest_NQR_line_MHz": 0.145}, "H2": {"Vzz_1e21_V_per_m2": 2.79, "asymmetry": 0.05, "isotope": "2H", "quadrupole_coupling_size_MHz": 0.193, "highest_NQR_line_MHz": 0.147}, "H3": {"Vzz_1e21_V_per_m2": 2.73, "asymmetry": 0.08, "isotope": "2H", "quadrupole_coupling_size_MHz": 0.189, "highest_NQR_line_MHz": 0.146}, "H4": {"Vzz_1e21_V_per_m2": 2.79, "asymmetry": 0.09, "isotope": "2H", "quadrupole_coupling_size_MHz": 0.193, "highest_NQR_line_MHz": 0.149}, "H5": {"Vzz_1e21_V_per_m2": 2.74, "asymmetry": 0.07, "isotope": "2H", "quadrupole_coupling_size_MHz": 0.189, "highest_NQR_line_MHz": 0.145}, "H6": {"Vzz_1e21_V_per_m2": 2.71, "asymmetry": 0.09, "isotope": "2H", "quadrupole_coupling_size_MHz": 0.188, "highest_NQR_line_MHz": 0.145}, "O": {"Vzz_1e21_V_per_m2": -22.7, "asymmetry": 0.36, "isotope": "17O", "quadrupole_coupling_size_MHz": 14.1, "highest_NQR_line_MHz": 4.12}, "N1": {"Vzz_1e21_V_per_m2": -7.62, "asymmetry": 0.26, "Vzz_axis": "at 90° to its shortest bond (to N)", "isotope": "14N", "quadrupole_coupling_size_MHz": 3.77, "highest_NQR_line_MHz": 3.07}, "N2": {"Vzz_1e21_V_per_m2": -11.7, "asymmetry": 0.12, "Vzz_axis": "at 50° to its shortest bond (to O)", "isotope": "14N", "quadrupole_coupling_size_MHz": 5.77, "highest_NQR_line_MHz": 4.49}, "N3": {"Vzz_1e21_V_per_m2": -8.36, "asymmetry": 0.6, "Vzz_axis": "at 43° to its shortest bond (to C)", "isotope": "14N", "quadrupole_coupling_size_MHz": 4.13, "highest_NQR_line_MHz": 3.72}, "N4": {"Vzz_1e21_V_per_m2": -9.31, "asymmetry": 0.42, "Vzz_axis": "at 54° to its shortest bond (to N)", "isotope": "14N", "quadrupole_coupling_size_MHz": 4.6, "highest_NQR_line_MHz": 3.94}, "N5": {"Vzz_1e21_V_per_m2": -6.34, "asymmetry": 0.49, "Vzz_axis": "at 87° to its shortest bond (to C)", "isotope": "14N", "quadrupole_coupling_size_MHz": 3.14, "highest_NQR_line_MHz": 2.74}, "N6": {"Vzz_1e21_V_per_m2": -8.88, "asymmetry": 0.77, "Vzz_axis": "at 44° to its shortest bond (to N)", "isotope": "14N", "quadrupole_coupling_size_MHz": 4.39, "highest_NQR_line_MHz": 4.14}}}, "structure": {"cell": {"a": 13.531, "b": 5.485, "c": 8.243, "beta": 105.23}, "sites": [["C", "4e", 0.0816, 0.1377, 0.3253], ["C", "4e", 0.2536, 0.061, 0.2994], ["C", "4e", 0.398, 0.7374, 0.9313], ["H", "4e", 0.0507, 0.1443, 0.1893], ["H", "4e", 0.0277, 0.0532, 0.385], ["H", "4e", 0.1005, 0.1792, 0.8752], ["H", "4e", 0.3522, 0.5978, 0.4037], ["H", "4e", 0.4084, 0.6857, 0.0621], ["H", "4e", 0.4716, 0.7634, 0.9035], ["O", "4e", 0.1167, 0.739, 0.5198], ["N", "4e", 0.1745, 0.5093, 0.8649], ["N", "4e", 0.189, 0.7069, 0.9643], ["N", "4e", 0.246, 0.25, 0.1973], ["N", "4e", 0.3374, 0.2372, 0.6606], ["N", "4e", 0.3468, 0.5403, 0.8243], ["N", "4e", 0.3982, 0.0929, 0.2356]], "relaxed_in": "r²SCAN+rVV10", "starting_structure": "a measured one from the Crystallography Open Database"}, "ground_state": {"method": "r²SCAN+rVV10", "program": "dft", "energy_above_hull_meV_per_atom": 424, "magnetic_order": "none"}, "notes_on_the_results": {"notes": ["By Löwdin's projections, N2's p orbital along the axis of Vzz holds 1.42 electrons, and the two across it 0.95 each on average; N4's p orbital along the axis of Vzz holds 1.49 electrons, and the two across it 1.06 each on average; N6's p orbital along the axis of Vzz holds 1.47 electrons, and the two across it 1.06 each on average. These counts move charge from anions to cations, so they compare only between sites with like neighbours, and to about 0.03 electron. In our tests such counts followed large changes of a gradient, but not always those of about 10%.", "The remaining notes are on the crystal's structure and ground state.", "Its volume ends 10% smaller than in the measured structure from which it began. The calculation leaves out thermal and zero-point expansion."]}, "run_times": {"this_property": ["r²SCAN+rVV10 single point with electric field gradients (64 atoms, 72 k-points): 37 s on 16 vCPUs (Intel Xeon).", "r²SCAN+rVV10 single point (64 atoms, 72 k-points): 25 s on 16 vCPUs (AMD EPYC).", "Together these used 17 vCPU-minutes."]}}